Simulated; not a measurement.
{"formula": "Ba3CeTh2P6", "space_group": "C2/m", "property": "relaxed structure and formation energy", "method": {"name": "r²SCAN+rVV10", "program": "our DFT code", "known_error": "On compounds with a large volume per atom in our tests, it missed measured formation enthalpies by 0.06 eV per atom and volumes by 1.7% on average. Its competing phases and elements may have used any of our builds. Put on one zero, their energies agreed within 0.13 meV per atom in nine of ten, but about one magnetic run in fifty ended in another state."}, "notes": ["A learned potential took the relaxation's first steps, and DFT finished it. No distortion of lower symmetry was looked for, except any that an order of spins or orbitals brings, so the crystal may be unstable against one.", "The values with spin–orbit coupling rest on a further run, with no atom moved. All the others leave it out. In our tests on ThN and ThTe, the coupling raised the formation energy by 0.01 eV per atom in our DFT code, but by 0.06 and 0.03 in VASP.", "The hull is built from a list of measured and predicted phases of these elements, in the same method. Most of those were relaxed by a learned potential and then loosely by DFT, which in a few left the potential's cell as it was.", "In our tests the cohesive energies of Th to Cm missed by up to 1 eV per atom.", "A label such as Ba1 counts that element's sites, in the structure's order.", "The formation energy is relative to bcc Ba, fcc Ce, fcc Th and black P (measured enthalpies usually start from red P or else from white P, which lies higher).", "Our list of phases has no other structure of this formula, so none was compared.", "r²SCAN leaves the 4f electron of trivalent Ce at the Fermi level, which can make an insulator a metal. A partly filled 4f shell has several states in r²SCAN, and a calculation can end in one that is up to 0.1 eV per atom above the lowest.", "Thorium has no stable isotope, so this crystal is radioactive."], "caution": "Some of these results are doubtful; see the notes after them.", "structure": {"cell": {"a": 7.454, "b": 12.909, "c": 7.744, "beta": 108.71}, "sites": [["Ba", "2a", 0, 0, 0], ["Ba", "4g", 0, 0.333, 0], ["Ce", "2d", 0, 0.5, 0.5], ["Th", "4h", 0, 0.1665, 0.5], ["P", "4i", 0.2399, 0, 0.7092], ["P", "8j", 0.2345, 0.335, 0.7089]], "relaxed_in": "r²SCAN+rVV10", "before_relaxation": {"source": "a calculated one from the Alexandria database", "space_group": "C2/m", "cell": {"a": 7.488, "b": 12.968, "c": 7.764, "beta": 108.75}, "sites": [["Ba", "2a", 0, 0, 0], ["Ba", "4g", 0, 0.3331, 0], ["Ce", "2d", 0, 0.5, 0.5], ["Th", "4h", 0, 0.1666, 0.5], ["P", "4i", 0.2386, 0, 0.7073], ["P", "8j", 0.2342, 0.3347, 0.707]]}}, "values": {"formation_energy_eV_per_atom": -1.538, "energy_above_hull_meV_per_atom": 13, "cohesive_energy_eV_per_atom": 5.29, "band_gap_eV": 0.69, "gap_is_direct": false, "least_direct_gap_eV": 0.78, "density_g_per_cm3": 5.66, "volume_Å3_per_atom": 29.4, "magnetic_order": "none", "formation_energy_with_spin_orbit_eV_per_atom": -1.542, "band_gap_with_spin_orbit_eV": 0.66, "least_direct_gap_with_spin_orbit_eV": 0.69, "dimensions_of_bonding": 3, "is_polar": false, "nearest_neighbours_Å": {"Ce–P": 2.9, "Th–P": 2.93, "Ba–P": 3.27}, "neighbours": {"Ba1": "6 P (4 at 3.27 and 2 at 3.29 Å) [BaP₆ octahedron, angles 81 to 99°]", "Ba2": "6 P (4 at 3.27 and 2 at 3.29 Å) [BaP₆ octahedron, angles 81 to 98°]", "Ce": "6 P at 2.90 Å [CeP₆ octahedron, angles 85 to 95°]", "Th": "6 P at 2.93 Å [ThP₆ octahedron, angles 84 to 95°]", "P1": "1 Ce at 2.90 Å, 2 Th at 2.93 Å and 3 Ba (2 at 3.27 and 1 at 3.29 Å)", "P2": "1 Ce at 2.90 Å, 2 Th at 2.93 Å and 3 Ba (2 at 3.27 and 1 at 3.29 Å)"}, "lowest_mixture_of_other_formulas": [{"formula": "BaThP2", "space_group": "R-3m", "share_of_atoms": 0.667, "formation_energy_eV_per_atom": -1.583, "structure_is_from": "Alexandria"}, {"formula": "CeP", "space_group": "Fm-3m", "share_of_atoms": 0.167, "formation_energy_eV_per_atom": -1.735, "structure_is_from": "the Materials Project"}, {"formula": "Ba5P4", "space_group": "Cmce", "share_of_atoms": 0.094, "formation_energy_eV_per_atom": -1.291, "structure_is_from": "the Materials Project"}, {"formula": "Ba3P4", "space_group": "Fdd2", "share_of_atoms": 0.073, "formation_energy_eV_per_atom": -1.186, "structure_is_from": "the Materials Project"}], "energy_above_that_mixture_meV_per_atom": 13}, "notes_on_the_results": {"notes": ["With a gap as narrow as this crystal's, r²SCAN+rVV10 can put the wrong valley lowest, as it does in Ge.", "Through its 6 P, each Ba shares edges with 6 Ba, 2 Ce and 4 Th, and corners with 2 Ce and 4 Th. Through its 6 P, Ce shares edges with 6 Ba and 6 Th, and corners with 6 Ba. Through its 6 P, Th shares edges with 6 Ba, 3 Ce and 3 Th, and corners with 6 Ba.", "No moments survive from a start with parallel spins.", "The band gap is indirect, from Γ to the zone-boundary point k = (0.5, 0.5, −0.5). The least direct gap lies at the zone-boundary point k = (0.5, 0.5, −0.5). Here k is in the reciprocal axes of the conventional cell.", "At its size, the gap in r²SCAN+rVV10 is typically 20 to 40% too narrow, by our tests, and can be under half the real one.", "Its Ce comes out tetravalent, with no moment, which is doubtful in a compound without N, O, F or Cl: in our tests Ce was trivalent in all 30 such compounds that had a gap and a measured structure, though most of their formulas ask for that. So the real crystal, if it exists, may have moments on Ce, and then a narrower gap or none, whatever the method's usual error."]}, "run_times": {"relaxation_and_ground_state": ["The learned potential PET-MAD, first guess at the structure, which DFT may not use (12 atoms): 15 s on 4 vCPUs (AMD EPYC).", "Our DFT code, r²SCAN+rVV10 single point, 2 runs (12 atoms): 12 s (32 k-points) and 20 s (3×3×3 k-mesh, spin-polarised) on 4 vCPUs (Intel Xeon).", "Our DFT code, r²SCAN+rVV10 single point, 2 runs (12 atoms): 7 s (192 k-points) and 11 s (5×5×5 k-mesh) on 16 vCPUs.", "Our DFT code, r²SCAN+rVV10 relaxation (12 atoms, 4×4×4 k-mesh, 5 steps): 16 s on 16 vCPUs (Intel Xeon).", "Our DFT code, r²SCAN+rVV10 single point with band energies, 3 runs (12 atoms, 80 k-points): from 6 s (bands at 46 k-points) to 13 s (bands at 137 k-points) on 16 vCPUs, summing to 25 s.", "Our DFT code, r²SCAN+rVV10+SOC single point with band energies (12 atoms, 32 k-points, bands at 10 k-points): 7 s on 16 vCPUs (AMD EPYC).", "Together these used 21 vCPU-minutes."]}}